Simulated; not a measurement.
{"formula": "Na2AgPbF8", "space_group": "Cmmm", "property": "magnetic ground state among collinear orders", "method": {"name": "r²SCAN", "program": "dft", "known_error": "On insulators without a U in our tests, it told rightly whether a magnet has a net moment or is an antiferromagnet in 124 of 135, missed measured ordered moments by 0.4 μB on average, and gave an order to 9 of 22 that really have none. Its competing phases and elements may have used any of our builds. Put on one zero, their energies agreed within 0.13 meV per atom in nine of ten, but about one magnetic run in fifty ended in another state."}, "notes": ["The moments are spins alone, and a site's is that within a sphere whose radius is about 0.4 of its atom's shortest bond.", "A label such as F1 counts that element's sites, in the structure's order.", "The values with spin–orbit coupling rest on a further run, with no atom moved and the spins started along c. All the others leave it out."], "caution": "Some of these results are doubtful; see the notes after them.", "values": {"magnetic_order": "antiferromagnetic", "kind_of_order_is_decided_in_this_method": true, "net_moment_μB_per_formula_unit": 0.0, "site_moments_μB": {"Ag": [0.53, -0.53], "F1": [0.12, -0.12]}, "with_spin_orbit": {"sizes_of_spin_moments_μB": {"Ag": 0.53}}, "without_it_on_the_same_k_points": {"sizes_of_spin_moments_μB": {"Ag": 0.53}}, "list_of_orders": [{"order": "the ground state's order (spins opposed in half of the Ag–Ag pairs at 5.04 Å and all at 7.08 Å)", "energy_meV_per_magnetic_atom": -4.4}, {"order": "spins opposed in half of the Ag–Ag pairs at 5.04 Å and none at 7.08 Å", "energy_meV_per_magnetic_atom": -3.9}, {"order": "spins opposed in all of the Ag–Ag pairs at 5.04 Å and all at 7.08 Å", "energy_meV_per_magnetic_atom": -0.6}, {"order": "spins opposed in none of the Ag–Ag pairs at 5.04 Å and all at 7.08 Å", "energy_meV_per_magnetic_atom": -0.5}, {"order": "parallel spins", "energy_meV_per_magnetic_atom": 0}]}, "structure": {"cell": {"a": 6.941, "b": 7.295, "c": 7.078}, "sites": [["Na", "4k", 0, 0, 0.2414], ["Ag", "2b", 0.5, 0, 0], ["Pb", "2c", 0.5, 0, 0.5], ["F", "4g", 0.2104, 0, 0], ["F", "4h", 0.2035, 0, 0.5], ["F", "8n", 0, 0.3114, 0.278]], "relaxed_in": "r²SCAN", "starting_structure": "a calculated one from the Alexandria database"}, "ground_state": {"method": "r²SCAN", "program": "dft", "energy_above_hull_meV_per_atom": 32}, "notes_on_the_results": {"notes": ["By their coarse meshes of k-points, the list's energies can be several meV off.", "The crystal's relaxation began in space group P-1 with 12 atoms in the primitive cell, and ended within 0.03 Å of the higher symmetry of space group Cmmm.", "Spins are opposed in half of the Ag–Ag pairs at 5.03 Å and in all at 6.94 Å. The spins form alternating (111) layers, 4.1 Å apart.", "This is the lowest state found from 13 collinear starts. The list's distances and energies, per Ag, are from rougher runs with fewer k-points, on the structure relaxed from parallel spins. With the two compared states relaxed and with the full k-points, this state lies 4.4 meV per Ag below parallel spins. The list leaves out further states, from 0.0 up.", "Without a U, the gap in r²SCAN of a compound with moments on an open d shell can be several times too narrow."]}}